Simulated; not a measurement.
{"formula": "C38H32As2", "space_group": "C2", "property": "Bader charges", "method": {"name": "r²SCAN+rVV10, with Bader's analysis of the density", "program": "our DFT code", "known_error": "In our tests on over 100 crystals, our DFT code's and VASP's mean charges of an element differed by 0.01 e in the median, and by about 0.3 e at most, in perchlorates, where our DFT code's match a calculation with all the electrons."}, "notes": ["Sites are numbered by element in the order of the structure's list, and are given only where an element's atoms differ by 0.05 e or more.", "A Bader charge is not an oxidation state: in a salt it's usually smaller, and in an alloy it also counts how the atoms share the space.", "Our own script averages the atoms' charges, and gives any maximum of the density on a bond between two like atoms of a non-metal or metalloid to those atoms.", "The remaining notes are on the crystal's structure and ground state.", "In a crystal of molecules, the gap in r²SCAN+rVV10 was typically 35 to 45% narrower than by G₀W₀ in our tests."], "values": {"mean_charges_e": {"C": -0.09, "H": 0.04, "As": 0.93}, "charges_of_unlike_sites_e": {"C1": -0.03, "C2": -0.33, "C3": -0.04, "C4": -0.03, "C5": -0.34, "C6": -0.04, "C7": -0.35, "C8": -0.05, "C9": -0.04, "C10": -0.04, "C11": -0.05, "C12": -0.05, "C13": -0.04, "C14": -0.05, "C15": -0.01, "C16": -0.04, "C17": -0.05, "C18": -0.05, "C19": -0.02}, "mean_basin_volumes_Å3": {"C": 11.5, "H": 7.1, "As": 23.5}}, "structure": {"cell": {"a": 19.639, "b": 6.426, "c": 12.534, "beta": 110.82}, "sites": [["C", "4c", 0.0085, 0, 0.2085], ["C", "4c", 0.0376, 0.1852, 0.2641], ["C", "4c", 0.0495, 0.8751, 0.1635], ["C", "4c", 0.0402, 0.0348, 0.5301], ["C", "4c", 0.0743, 0.1689, 0.6223], ["C", "4c", 0.0822, 0.8956, 0.4948], ["C", "4c", 0.0877, 0.4812, 0.8027], ["C", "4c", 0.1079, 0.244, 0.2739], ["C", "4c", 0.097, 0.4219, 0.914], ["C", "4c", 0.1198, 0.9346, 0.1739], ["C", "4c", 0.1327, 0.6351, 0.7849], ["C", "4c", 0.1491, 0.1189, 0.2293], ["C", "4c", 0.1499, 0.1631, 0.6733], ["C", "4c", 0.1513, 0.5141, 0.0058], ["C", "4c", 0.1579, 0.889, 0.5456], ["C", "4c", 0.1875, 0.7244, 0.8766], ["C", "4c", 0.1911, 0.0259, 0.6351], ["C", "4c", 0.1972, 0.6635, 0.9874], ["C", "4c", 0.2, 0.7358, 0.5034], ["H", "4c", 0.0266, 0.7312, 0.1203], ["H", "4c", 0.046, 0.9518, 0.799], ["H", "4c", 0.055, 0.7902, 0.4249], ["H", "4c", 0.0624, 0.3038, 0.9301], ["H", "4c", 0.1307, 0.3876, 0.3181], ["H", "4c", 0.1248, 0.6867, 0.6988], ["H", "4c", 0.1515, 0.838, 0.1383], ["H", "4c", 0.1574, 0.4667, 0.0919], ["H", "4c", 0.1894, 0.5764, 0.5243], ["H", "4c", 0.1773, 0.2667, 0.7438], ["H", "4c", 0.2042, 0.1635, 0.2384], ["H", "4c", 0.1834, 0.7458, 0.4106], ["H", "4c", 0.2218, 0.8438, 0.8615], ["H", "4c", 0.2403, 0.734, 0.0584], ["H", "4c", 0.2501, 0.0257, 0.6761], ["H", "4c", 0.2585, 0.7619, 0.5401], ["As", "4c", 0.0131, 0.3706, 0.6653]], "relaxed_in": "r²SCAN+rVV10", "starting_structure": "a measured one from the Crystallography Open Database"}, "ground_state": {"method": "r²SCAN+rVV10", "program": "our DFT code", "energy_above_hull_meV_per_atom": 178, "magnetic_order": "none"}, "notes_on_the_results": {"notes": ["The basins leave out 4% of the cell, where the density is under 0.001 electrons per bohr³.", "The remaining notes are on the crystal's structure and ground state.", "Its volume ends 6% smaller and its cell's b ends 6% shorter than in the measured structure from which it began. The calculation leaves out thermal and zero-point expansion."]}, "run_times": {"this_property": ["Our DFT code, r²SCAN+rVV10 single point with Bader charges (72 atoms, 60 k-points): 54 s on 16 vCPUs (AMD EPYC)."]}}